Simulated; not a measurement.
{"formula": "Ti2Mn3Fe", "space_group": "R-3m", "property": "magnetic moments under pressure", "method": {"name": "r²SCAN, from cells of slightly less and more volume with the shape and atoms relaxed, at 0 K", "program": "dft", "known_error": "In our tests of r²SCAN on three strongly magnetic metals, the net moment's fall with pressure was within 12% of the measured one in two of them, but three times too small in YFe₂, and in 29 crystals whose d ln m/d ln V was 1 or more, another meta-GGA found no magnetic order in half, and typically differed by a factor of two in the rest."}, "notes": ["r²SCAN can give V, Cr or Mn moments that are too large, or that the real metal lacks, and may then make it far too soft. In one test, on ten metals in which a third or more of the atoms were of those elements and had at least 1 μB, three bulk moduli were 24 to 43% below the measured ones, and the rest within 18%.", "The remaining notes are on the crystal's structure and ground state.", "r²SCAN puts the magnetic metals Cr, Fe and Co too low in energy beside many of their compounds, so one that has been made can seem unstable, most of all where that element is among its competing phases.", "r²SCAN can give a metal moments that are too large, or that the real one lacks, and can choose the wrong order."], "structure": {"cell": {"a": 4.867, "c": 11.624}, "sites": [["Ti", "6c", 0, 0, 0.375], ["Mn", "9d", 0.5, 0, 0.5], ["Fe", "3a", 0, 0, 0]], "relaxed_in": "r²SCAN", "starting_structure": "a calculated one from the Alexandria database"}, "values": {"log_moment_slope_with_log_volume": 1.98, "hydrostatic_bulk_modulus_GPa": 142}, "ground_state": {"method": "r²SCAN", "program": "dft", "energy_above_hull_meV_per_atom": 50, "magnetic_order": "ferrimagnetic"}, "notes_on_the_results": {"notes": ["With 2% less and more volume (steps of 0.02 in ln V), and the shape and atoms relaxed, in the same magnetic order, the pressure changes by +2.98 and −2.71 GPa, which is a bulk modulus of 142 GPa. Each 1% of volume changes a by 0.37% and c by 0.25%.", "The integral of the spin density's size, which is 1.93 μB per atom, changes by −4.01% when squeezed and by +3.90% when stretched, so d ln m/d ln V is 1.98. The net moment changes by −0.074 and +0.057 μB per formula unit."]}, "run_times": {"this_property": ["r²SCAN relaxation in a fixed cell, 5 runs (6 atoms, 11×11×11 k-mesh, spin-polarised): from 13 s (1 step) to 18 s (3 steps) on 16 vCPUs (AMD EPYC), summing to 77 s."]}}